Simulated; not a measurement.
{"formula": "SbCl3F6", "space_group": "Cmce", "property": "orbital make-up of the electronic states", "method": {"name": "r²SCAN+rVV10, with Löwdin's projections of the states", "program": "our DFT code", "known_error": "In our tests on 61 crystals, our DFT code and VASP agreed within 0.05 eV on a centre and 1 point on a share nine times in ten, but another choice of orbitals often changes a share by 10 to 60% of itself, and typically moves a centre by 0.1 eV, or by 0.3 for an early metal's d and 0.7 for a metal's p."}, "notes": ["Our DFT code projects the states on free atoms' orbitals, made orthogonal by Löwdin's method, and our own script averages over energy, so counts and shares are approximate.", "A shell's centre is the mean energy of the middle 80% of its filled states, over all its element's atoms, and its marks are the means around their 10% and 90% points. Its count includes its share of the bonds, so a formally empty shell has one too.", "What a shell has below the lowest energy that is counted, as in the 2s bands of N, O and F, is left out, so its count can be short.", "Energies are from the valence-band top, and states are counted down to −12 eV, or −17 for Sb 5s. A shell may have gaps between its marks, so its centre is a mean and needn't be a level. Weight in a distant band can pull a mark far out, and the centre too.", "The shares of the highest filled and the lowest empty state are means over any states that are degenerate with them. Those within 0.3 eV can differ, since a flatter band nearby can outweigh that state.", "The rest of the states lies in shells that aren't named, such as most elements' outer s, or in no orbital, as between the atoms.", "These states are calculated without spin–orbit coupling, which would split Sb 5p.", "The remaining notes are on the crystal's structure and ground state.", "In a crystal of molecules, the gap in r²SCAN+rVV10 was typically 35 to 45% narrower than by G₀W₀ in our tests."], "values": {"filled_shells": {"Sb 5s": {"electrons_per_atom": 0.6, "centre_eV": -8.1, "lower_mark_eV": -8.2, "upper_mark_eV": -7.6}, "Sb 5p": {"electrons_per_atom": 0.8, "centre_eV": -4.85, "lower_mark_eV": -5.2, "upper_mark_eV": -3.6}, "Cl 3p": {"electrons_per_atom": 4.5, "centre_eV": -3.11, "lower_mark_eV": -6.7, "upper_mark_eV": -0.5}, "F 2p": {"electrons_per_atom": 5.6, "centre_eV": -2.82, "lower_mark_eV": -5.2, "upper_mark_eV": -1.7}}, "shares_within_0.3_eV_of_the_valence_band_top_percent": {"Cl 3p": 96, "F 2p": 3}, "shares_within_0.3_eV_of_the_conduction_band_bottom_percent": {"Cl 3p": 85, "F 2p": 4, "Sb 5s": 1, "the rest": 10}, "shares_of_the_highest_filled_state_percent": {"Cl 3p": 97, "F 2p": 3}, "shares_of_the_lowest_empty_state_percent": {"Cl 3p": 84, "F 2p": 4, "Sb 5p": 1, "the rest": 11}}, "structure": {"cell": {"a": 10.387, "b": 11.102, "c": 12.037}, "sites": [["Sb", "8f", 0, 0.2049, 0.0585], ["Cl", "8e", 0.25, 0.4411, 0.25], ["Cl", "16g", 0.1616, 0.0466, 0.3594], ["F", "8f", 0, 0.0518, 0.1261], ["F", "8f", 0, 0.1359, 0.4937], ["F", "16g", 0.1269, 0.2408, 0.6608], ["F", "16g", 0.131, 0.1627, 0.9579]], "relaxed_in": "r²SCAN+rVV10", "starting_structure": "a calculated one from the Materials Cloud three-dimensional crystals database, as copied in the data set Massive Atomic Diversity"}, "ground_state": {"method": "r²SCAN+rVV10", "program": "our DFT code", "energy_above_hull_meV_per_atom": 0, "magnetic_order": "none"}, "run_times": {"this_property": ["Our DFT code, r²SCAN+rVV10 single point with density of states (40 atoms, 48 k-points, 320-point k-mesh for the density of states): 2.0 min on 16 vCPUs (Intel Xeon)."]}}